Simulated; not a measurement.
{"formula": "MgMnRh2C", "space_group": "P4/mmm", "property": "altermagnetism and spin splitting", "method": {"name": "r²SCAN", "program": "dft", "known_error": "Its classing of a given order agreed with a second analysis for all 137 antiferromagnets in our tests, so it is as sure as the calculated order and structure."}, "notes": ["The remaining notes are on the crystal's structure and ground state.", "r²SCAN can give a metal moments that are too large, or that the real one lacks, and can choose the wrong order."], "structure": {"cell": {"a": 4.063, "c": 3.951}, "sites": [["Mg", "1a", 0, 0, 0], ["Mn", "1c", 0.5, 0.5, 0], ["Rh", "2e", 0, 0.5, 0.5], ["C", "1d", 0.5, 0.5, 0.5]], "relaxed_in": "r²SCAN", "starting_structure": "a calculated one from the Alexandria database"}, "values": {"is_altermagnet": false, "largest_spin_moment_within_a_sphere_μB": 3.05}, "ground_state": {"method": "r²SCAN", "program": "dft", "energy_above_hull_meV_per_atom": 80, "magnetic_order": "antiferromagnetic"}, "notes_on_the_results": {"notes": ["In the calculated order, spins are parallel out to 3.95 Å, and opposed in all of the Mn–Mn pairs at 4.06 Å and in all at 5.67 Å. The real crystal's pattern can be another.", "It isn't an altermagnet, since a translation takes one spin's atoms to the other's, which makes the two spins' bands the same at every k-point. None of the orders that were searched is one."]}}